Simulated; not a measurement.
{"formula": "C12H12F4I2N2", "space_group": "P-1", "property": "relaxed structure and formation energy", "method": {"name": "r²SCAN+rVV10", "program": "dft", "known_error": "On molecular and organic crystals with hydrogen in our tests, none with a Hubbard U, it put 14 formation energies 0.1 eV per atom below their measured enthalpies, and made volumes 5% too small, on average. Its competing phases and elements may have used any of our builds. Put on one zero, their energies agreed within 0.13 meV per atom in nine of ten, but about one magnetic run in fifty ended in another state."}, "notes": ["The values with spin–orbit coupling rest on a further run, with no atom moved. All the others leave it out.", "The hull is built from a list of measured and predicted phases of these elements, in the same method. Most of those were relaxed by a learned potential and then loosely by DFT, which in a few left the potential's cell as it was.", "The formation energy leaves out zero-point energy, which matters with so much hydrogen.", "The cohesive energy is relative to free atoms, and not to free molecules.", "An organic compound can lie far above the hull and still keep, since its bonds change only over high barriers.", "The groups are judged by their atoms' distances, and leave out bonds to metals.", "A label such as C1 counts that element's sites, in the structure's order.", "The formation energy is relative to graphite, H₂ molecules, N₂ molecules, solid I₂ and F₂ molecules.", "Our list of phases has no other structure of this formula, so none was compared.", "In a crystal of molecules, the gap in r²SCAN+rVV10 was typically 35 to 45% narrower than by G₀W₀ in our tests."], "values": {"formation_energy_eV_per_atom": -0.251, "energy_above_hull_meV_per_atom": 366, "cohesive_energy_eV_per_atom": 4.52, "band_gap_eV": 3.04, "gap_is_direct": false, "least_direct_gap_eV": 3.14, "density_g_per_cm3": 2.33, "volume_Å3_per_atom": 11.44, "magnetic_order": "none", "formation_energy_with_spin_orbit_eV_per_atom": -0.25, "band_gap_with_spin_orbit_eV": 3.04, "least_direct_gap_with_spin_orbit_eV": 3.15, "covalent_groups_of_non_metals_per_formula_unit": {"C6H12N2": 1, "C6F4I2": 1}, "dimensions_of_bonding": 0, "is_polar": false, "nearest_neighbours_Å": {"C–H": 1.09, "C–F": 1.34, "C–C": 1.39, "C–N": 1.47, "C–I": 2.13}, "neighbours": {"C1, C4, C6, C7, C9 and C11": "2 H at 1.09 Å (108° apart), 1 N at 1.47 Å and 1 C at 1.55 Å (N–C–C 110°)", "C2 and C12": "2 C at 1.39 Å (117° apart) and 1 I at 2.13 Å", "C3, C5, C8 and C10": "1 F at 1.34 Å and 2 C at 1.39 Å", "H1, H2, H3, H4, H5, H6, H7, H8, H9, H10, H11 and H12": "1 C at 1.09 Å", "N1 and N2": "3 C at 1.47 Å", "I1 and I2": "1 C at 2.13 Å", "F1, F2, F3 and F4": "1 C at 1.34 Å"}, "lowest_mixture_of_other_formulas": [{"formula": "NH4(HF)3F", "space_group": "R3c", "share_of_atoms": 0.375, "formation_energy_eV_per_atom": -1.365, "structure_is_from": "the Materials Project"}, {"formula": "C", "share_of_atoms": 0.367}, {"formula": "NH4I3", "space_group": "Pnma", "share_of_atoms": 0.125, "formation_energy_eV_per_atom": -0.387, "structure_is_from": "the Materials Project"}, {"formula": "NH4I", "space_group": "P4/nmm", "share_of_atoms": 0.094, "formation_energy_eV_per_atom": -0.499, "structure_is_from": "the Materials Project"}, {"formula": "CH4", "space_group": "I-43m", "share_of_atoms": 0.039, "formation_energy_eV_per_atom": -0.258, "structure_is_from": "the Materials Project"}], "energy_above_that_mixture_meV_per_atom": 366}, "structure": {"cell": {"a": 6.835, "b": 10.527, "c": 11.103, "alpha": 106.59, "beta": 93.47, "gamma": 104.91}, "sites": [["C", "2i", 0.0272, 0.2966, 0.2598], ["C", "2i", 0.0317, 0.6909, 0.2589], ["C", "2i", 0.0767, 0.7189, 0.1475], ["C", "2i", 0.176, 0.1373, 0.1251], ["C", "2i", 0.1881, 0.7447, 0.3608], ["C", "2i", 0.2249, 0.4154, 0.2737], ["C", "2i", 0.22, 0.1757, 0.3498], ["C", "2i", 0.2686, 0.7985, 0.1394], ["C", "2i", 0.378, 0.2537, 0.1431], ["C", "2i", 0.3812, 0.822, 0.3521], ["C", "2i", 0.4163, 0.2972, 0.3678], ["C", "2i", 0.4254, 0.8517, 0.2412], ["H", "2i", 0.0472, 0.6843, 0.6555], ["H", "2i", 0.069, 0.1316, 0.0455], ["H", "2i", 0.0818, 0.7154, 0.8214], ["H", "2i", 0.1424, 0.1913, 0.4336], ["H", "2i", 0.219, 0.4628, 0.1985], ["H", "2i", 0.205, 0.0369, 0.1077], ["H", "2i", 0.2496, 0.4959, 0.3652], ["H", "2i", 0.2555, 0.0771, 0.332], ["H", "2i", 0.3794, 0.3023, 0.0683], ["H", "2i", 0.4341, 0.3768, 0.4593], ["H", "2i", 0.4471, 0.7384, 0.6365], ["H", "2i", 0.4899, 0.7863, 0.8576], ["N", "2i", 0.0778, 0.1652, 0.2402], ["N", "2i", 0.4025, 0.3605, 0.2665], ["I", "2i", 0.2539, 0.4441, 0.7315], ["I", "2i", 0.2827, 0.0197, 0.7675], ["F", "2i", 0.0652, 0.3321, 0.9565], ["F", "2i", 0.157, 0.7182, 0.4706], ["F", "2i", 0.2991, 0.8244, 0.0292], ["F", "2i", 0.4743, 0.1331, 0.5462]], "relaxed_in": "r²SCAN+rVV10", "before_relaxation": {"source": "a measured one from the Crystallography Open Database", "space_group": "P-1", "cell": {"a": 6.78, "b": 10.826, "c": 11.362, "alpha": 107.33, "beta": 92.96, "gamma": 104.77}, "sites": [["C", "2i", 0.023, 0.2921, 0.2596], ["C", "2i", 0.033, 0.6899, 0.2602], ["C", "2i", 0.0758, 0.7188, 0.1515], ["C", "2i", 0.181, 0.1399, 0.1269], ["C", "2i", 0.1908, 0.7439, 0.3597], ["C", "2i", 0.2184, 0.41, 0.2735], ["C", "2i", 0.2224, 0.1789, 0.3475], ["C", "2i", 0.2668, 0.7988, 0.1435], ["C", "2i", 0.3806, 0.2561, 0.1456], ["C", "2i", 0.3833, 0.822, 0.3512], ["C", "2i", 0.4162, 0.2994, 0.3662], ["C", "2i", 0.4256, 0.8521, 0.2427], ["H", "2i", 0.0508, 0.6868, 0.6565], ["H", "2i", 0.0776, 0.1327, 0.0469], ["H", "2i", 0.0862, 0.7178, 0.8188], ["H", "2i", 0.147, 0.195, 0.4309], ["H", "2i", 0.2041, 0.4534, 0.1994], ["H", "2i", 0.2188, 0.0445, 0.1089], ["H", "2i", 0.2334, 0.4886, 0.3624], ["H", "2i", 0.268, 0.0864, 0.3323], ["H", "2i", 0.3756, 0.3002, 0.0713], ["H", "2i", 0.4287, 0.3747, 0.4569], ["H", "2i", 0.4462, 0.7353, 0.6364], ["H", "2i", 0.4864, 0.7835, 0.8588], ["N", "2i", 0.0786, 0.1652, 0.2395], ["N", "2i", 0.4018, 0.3606, 0.2672], ["I", "2i", 0.2499, 0.4429, 0.7303], ["I", "2i", 0.2861, 0.021, 0.7668], ["F", "2i", 0.0682, 0.3312, 0.9493], ["F", "2i", 0.1619, 0.717, 0.4666], ["F", "2i", 0.2957, 0.8251, 0.036], ["F", "2i", 0.4703, 0.1324, 0.5501]]}}, "measured": ["Measured at 100 K: a = 6.780 Å, b = 10.826 Å, c = 11.362 Å, α = 107.33°, β = 92.96° and γ = 104.77° (Wang et al., Acta Crystallographica C, 2019; COD 2021751). The relaxed volume is 4.0% smaller. In the measured cell, the relaxed fractional coordinates put every atom within 0.13 Å of its measured place."], "notes_on_the_results": {"notes": ["DFT reaches this structure both by itself and after a learned potential has taken the relaxation's first steps. No distortion of lower symmetry was looked for, except any that an order of spins or orbitals brings, so the crystal may be unstable against one.", "The strongest bonds, judged by their lengths, form separate C₆H₁₂N₂ and C₆I₂F₄ groups, and the shortest contact between those is H–F at 2.32 Å. Between atoms other than H it is N–I at 2.69 Å.", "No moments survive from a start with parallel spins.", "The band gap is indirect, from the zone-boundary point k = (0.5, −0.5, 0) to Γ. The least direct gap lies at Γ. Here k is in the reciprocal axes of the conventional cell."]}, "run_times": {"relaxation_and_ground_state": ["The learned potential PET-MAD, first guess at the structure, which DFT may not use (64 atoms): 42 s on 4 vCPUs (AMD EPYC).", "r²SCAN+rVV10 single point, 3 runs (64 atoms, 12 k-points): from 13 s to 30 s (spin-polarised) on 16 vCPUs (Intel Xeon), summing to 69 s.", "r²SCAN+rVV10 relaxation, 4 runs (64 atoms): from 22 s (18 k-points, 2 steps) to 78 s (12 k-points, 12 steps) on 16 vCPUs, summing to 3.1 min.", "r²SCAN+rVV10 single point with band energies, 2 runs (64 atoms, 18 k-points): 55 s (bands at 29 k-points) and 70 s (bands at 89 k-points) on 16 vCPUs (Intel Xeon).", "r²SCAN+rVV10+SOC single point with band energies (64 atoms, 12 k-points, bands at 14 k-points): 38 s on 16 vCPUs (Intel Xeon).", "Together these used 1.9 vCPU-hours."]}}